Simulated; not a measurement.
{"formula": "MgZrNi2Bi2", "space_group": "I-42d", "property": "effective masses", "method": {"name": "r²SCAN without spin–orbit coupling or phonons, as the bare bands' conductivity masses, averaged over each edge's carriers at 300 K", "program": "The DFT code and BoltzTraP2 26.3.1", "known_error": "We have no test on the edges of a gap that may lie between d levels, whose masses depend strongly on the functional."}, "notes": ["A carrier's mass is the harmonic mean over directions.", "The distance to the next band is the least at one k-point, among the states within 0.1 eV of the edge.", "Coordinates of k are in the reciprocal axes of the conventional cell.", "The remaining notes are on the crystal's structure and ground state.", "Without spin–orbit coupling, the gap in r²SCAN of a compound of Pb, Bi or Po can be far wider than the real one, as it is in PbTe and Bi₂Te₃."], "structure": {"cell": {"a": 6.218, "c": 12.434}, "sites": [["Mg", "4a", 0, 0, 0], ["Zr", "4b", 0, 0, 0.5], ["Ni", "8d", 0.2651, 0.25, 0.125], ["Bi", "8c", 0, 0, 0.2447]], "relaxed_in": "r²SCAN", "starting_structure": "a calculated one from the Open Quantum Materials Database"}, "values": {"electron_mass_mₑ": 0.77, "electron_masses_by_direction_mₑ": {"in the ab plane": 0.56, "along c": 3.4}, "electron_density_of_states_mass_mₑ": 2.1, "effective_density_of_conduction_states_at_300_K_per_cm3": 7.4e+19, "conduction_bottom_at": "near k = (0, 0, 0.67)", "distance_to_the_next_conduction_band_eV": 0.0, "hole_mass_mₑ": 0.34, "hole_masses_by_direction_mₑ": {"in the ab plane": 0.44, "along c": 0.23}, "hole_density_of_states_mass_mₑ": 0.32, "effective_density_of_valence_states_at_300_K_per_cm3": 4.6e+18, "valence_top_at": "Γ", "distance_to_the_next_valence_band_eV": 0.15}, "ground_state": {"method": "r²SCAN", "program": "dft", "energy_above_hull_meV_per_atom": 0, "magnetic_order": "none"}, "run_times": {"this_property": ["r²SCAN single point with band energies, 2 runs (12 atoms, 5×5×5 k-mesh): 15 s (bands at 1 k-point) and 30 s (bands at 30 k-points) on 4 vCPUs (AMD EPYC).", "r²SCAN single point with band energies, 5 runs (12 atoms, 5×5×5 k-mesh): from 25 s (bands at 257 k-points) to 39 s (bands at 170 k-points) on 16 vCPUs (AMD EPYC), summing to 2.7 min.", "BoltzTraP2, band interpolation and Boltzmann transport (12 atoms, 7 bands, 672 irreducible k-points): 15 s on 4 vCPUs (Intel Xeon).", "Together these used 47 vCPU-minutes."]}}